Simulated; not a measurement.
{"formula": "SrCu2Sb2", "space_group": "C2/m", "property": "plasma frequency and Fermi velocity", "method": {"name": "r²SCAN", "program": "The DFT code and BoltzTraP2 26.3.1", "known_error": "In our tests on 28 metals, its plasma frequencies missed the measured ones by 13% in the median and were mostly too high, most of all in the magnets Fe and FeSn, at 1.7 and 2.6 times the measured."}, "notes": ["BoltzTraP2 interpolated the bands from 3736 irreducible k-points. The sums over the Fermi surface are at 300 K, without spin–orbit coupling. The plasma frequency is Drude's, unscreened. All electrons are taken to have one mean free path λ, which isn't calculated. Correlations that make electrons heavier are left out."], "caution": "The crystal's structure or ground state is in some doubt; see the notes after the results.", "values": {"plasma_frequency_eV": 2.04, "rms_fermi_velocity_1e5_m_per_s": 4.84, "resistivity_times_mean_free_path_1e-16_ohm_m2": 63.8, "lowest_plasma_frequency_eV": 1.34, "highest_plasma_frequency_eV": 2.94, "resistivity_times_mean_free_path_along_best_axis_1e-16_ohm_m2": 33.4, "resistivity_times_mean_free_path_along_worst_axis_1e-16_ohm_m2": 123}, "structure": {"cell": {"a": 6.507, "b": 6.418, "c": 6.235, "beta": 119.33}, "sites": [["Sr", "2a", 0, 0, 0], ["Cu", "4h", 0, 0.1947, 0.5], ["Sb", "4i", 0.4115, 0, 0.7276]], "relaxed_in": "r²SCAN", "starting_structure": "a calculated one from the Alexandria database"}, "ground_state": {"method": "r²SCAN", "program": "dft", "energy_above_hull_meV_per_atom": 7, "magnetic_order": "none"}, "notes_on_the_results": {"notes": ["The plasma frequency is 2.94 eV at 9° from c, 1.41 along b and 1.34 at 9° from the normal to the bc plane, with a root mean square of 2.04. On their own k-mesh, these sums have 0.15 states per eV and atom at the Fermi level.", "The resistivity times λ is 33.4 × 10⁻¹⁶ Ω m² at 8° from c, 112 along b and 123 at 8° from the normal to the bc plane, with a harmonic mean of 63.8.", "The remaining notes are on the crystal's structure and ground state.", "The crystal lies 7 meV per atom above another structure of this formula, one from the Materials Project in space group P4/nmm."]}, "run_times": {"this_property": ["r²SCAN single point with band energies (5 atoms, 384 k-points, bands at 172 k-points): 35 s on 4 vCPUs (Intel Xeon).", "r²SCAN single point with band energies, 7 runs (5 atoms, 384 k-points): from 9 s (bands at 501 k-points) to 29 s (bands at 1,868 k-points) on 16 vCPUs, summing to 1.8 min.", "BoltzTraP2, band interpolation and Boltzmann transport, 3 runs (5 atoms, 3 bands): from 4 s (172 irreducible k-points) to 9 s (1,272 irreducible k-points) on 4 vCPUs (AMD EPYC), summing to 18 s.", "BoltzTraP2, band interpolation and Boltzmann transport (5 atoms, 3 bands, 3,736 irreducible k-points): 31 s on 32 vCPUs (AMD EPYC).", "Together these used 49 vCPU-minutes."]}}